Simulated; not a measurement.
{"formula": "Ga2AlVO6", "space_group": "C2/c", "property": "electronic permittivity and Born charges", "method": {"name": "HSE06 perturbation theory, with the ions held, on the structure from r²SCAN+U (U = 1 eV on V), in its magnetic order", "program": "dft", "known_error": "In our tests of HSE06 on 15 magnetic insulators, beside four in which it gave no value or didn't finish, the electronic permittivity was typically 6% from the measured one, and no crystal's mean error was much over 10%, except in two compounds of Eu, whose values were 20 and 51% too high."}, "notes": ["The indices and the reflectance, at normal incidence, hold well below the gap and above the vibrations, and the polarisability is by Clausius and Mossotti's relation. A single permittivity is a mean over directions, and the single index and the reflectance follow from the mean electronic permittivity. The principal indices are listed lowest first, and the birefringence is their spread.", "Tensors have x along a and y in the plane of a and b, and a Born tensor is that of the atom at its site's listed position, with a row for each direction of the field. An element's sites are numbered in the structure's order.", "The structure's stability wasn't tested in HSE06.", "The remaining notes are on the crystal's structure and ground state.", "In our tests on oxides, the gap in r²SCAN with a U missed measured ones by 0.5 eV on average, and was about as often too wide as too narrow.", "r²SCAN+U can choose the wrong magnetic order, or give one to a crystal that really has none."], "values": {"electronic_permittivity": 3.68, "refractive_index": 1.92, "principal_refractive_indices": [1.881, 1.923, 1.947], "birefringence": 0.066, "reflectance_below_the_gap": 0.099, "electronic_polarisability_Å3_per_formula_unit": 11.6, "electronic_permittivity_tensor": [[3.55, 0, -0.05], [0, 3.79, 0], [-0.05, 0, 3.68]], "born_charges_e": [{"site": "Ga", "mean": 2.96, "tensor": [[3.13, -0.22, 0.21], [-0.18, 2.93, -0.22], [0.1, 0.16, 2.83]]}, {"site": "Al", "mean": 3.14, "tensor": [[2.79, 0, -0.37], [0, 3.24, 0], [-0.03, 0, 3.4]]}, {"site": "V", "mean": 3.3, "tensor": [[2.87, 0, -0.59], [0, 3.87, 0], [-0.52, 0, 3.17]]}, {"site": "O1", "mean": -2.07, "tensor": [[-1.84, 0.66, 0.04], [0.68, -2.34, -0.08], [0.04, -0.21, -2.05]]}, {"site": "O2", "mean": -2.11, "tensor": [[-2.33, 0.23, -0.1], [0.2, -2.02, -0.13], [-0.11, -0.13, -1.97]]}, {"site": "O3", "mean": -2.01, "tensor": [[-1.79, 0.3, 0.32], [0.4, -2.13, 0.18], [0.24, 0.28, -2.1]]}]}, "structure": {"cell": {"a": 9.393, "b": 8.611, "c": 5.131, "beta": 97.61}, "sites": [["Ga", "8f", 0.1886, 0.0963, 0.2981], ["Al", "4e", 0, 0.7685, 0.25], ["V", "4e", 0, 0.4091, 0.25], ["O", "8f", 0.1057, 0.2517, 0.089], ["O", "8f", 0.1121, 0.4044, 0.6277], ["O", "8f", 0.129, 0.0879, 0.6292]], "relaxed_in": "r²SCAN+U (U = 1 eV on V)", "starting_structure": "a calculated one from the Alexandria database"}, "ground_state": {"method": "r²SCAN+U", "program": "dft", "energy_above_hull_meV_per_atom": 0, "magnetic_order": "antiferromagnetic"}, "run_times": {"this_property": ["HSE06 single point (20 atoms, 24 k-points, spin-polarised): 5.7 min on 16 vCPUs (AMD EPYC).", "HSE06 DFPT permittivity and Born charges with their ground state (20 atoms, 24 k-points, spin-polarised): 23 min on 32 vCPUs (Intel Xeon).", "Together these used 14 vCPU-hours."]}}